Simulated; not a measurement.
{"what": "The least recoil energy that knocks Mo off a surface, as in sputtering and in the ion step of plasma atomic layer etching", "surface": "bare Mo(100), then modified (added F: 2 in the cell, or 2.5 per nm²)", "kick": "It's given to the Mo atom, along the outward normal.", "series": "Other records change the material, its ending, the modifier, its coverage, the kicked atoms or the angle.", "method": "Born–Oppenheimer molecular dynamics in plane-wave PAW DFT, with r²SCAN in VASP, a cutoff of 400 eV and no dipole correction. It has a shifted 2×2 mesh, Gaussian smearing of 0.2 eV, whose free energy it follows, and the PAW files F and Mo.", "search": "The kicked atoms are given one common velocity, and the rest start still, at 0 K. Velocity Verlet moves them on VASP's forces, with no thermostat and a time step that keeps each move under about 0.1 Å. As bonds stretch, the electrons are solved again from spin-polarised starts, and a lower state is taken. A trial near the threshold then goes back to about where that state became the lower. The energy that it still gains is added to the outward motion of the kicked atoms and their ligands. A trial ends once the leading atom has turned back, or has come clear, with whatever it carries, by 2.5 Å more than the covalent radii's sum and at least 4 Å, or by 0.8 Å less once it's over the whole slab and pulled by under 0.2 eV/Å. One that does neither in 1.6 ps or 700 steps, or that nears the slab's next image, counts as not leaving. One that is clear counts as leaving if it has energy to spare. That is its kinetic energy along the normal, less the binding that remains and the numerical drift of the total energy, of which a hot molecule, or one with atoms that weren't kicked, is charged only its rise's share. The binding comes from the slab and the fragment calculated apart, each neutral and as it stands. Kicks are tried until one that takes it off and one that doesn't lie within 6%. That assumes that a stronger kick never does less, which can fail where the atom runs into others or can take them with it. Where that seemed likely, a weaker kick was tried too.", "limits": "This is one site and one direction, and counts only the first flight. What leaves is taken to be neutral, and the electrons stay in their lowest state that was found. Their total spin is free to change, which a real flight may be too quick for, and would then cost more. There are no vibrations, which would spread the threshold, and no spin–orbit coupling, which would lower it for a heavy open-shell atom. It isn't the ion energy at which sputtering begins, since an ion passes on only part of its energy, and that has to be turned outwards.", "check_against_measurements": "Three thresholds in r²SCAN were checked against electron-beam damage. A threshold's largest part is the energy to free an atom, which was checked by 24 elements' cohesive energies, without zero-point or spin–orbit terms. In r²SCAN those are a mean of 0.36 eV (6%) off, and the differences between elements 0.51 eV (25%), of which 94% have the right sign. The three thresholds meet the marks that were set beforehand, but those differences miss theirs, of 20%, so a comparison between elemental solids is rough. Mo's own cohesive energy is 5.70 eV, 16.5% under the measured one (Kittel, 2005). Its bonds to other elements weren't checked.", "slab": "Mo₅₆F₂, over 79 Å². The slab was cut from the bulk crystal, with 7 atomic layers. The lowest 2 are held at the bulk's places. The modified layer is the lowest, in r²SCAN+rVV10 in our DFT code, of those that learned potentials proposed after 5,244 trial structures. A plasma leaves a layer that is less ordered, and often thicker. Its lattice is r²SCAN+rVV10's, from our DFT code. Its free atoms were relaxed in r²SCAN in VASP, to a largest force of 0.03 eV/Å.", "threshold_in_r²SCAN": {"eV": 7.1, "between_eV": [6.911, 7.291], "found": "as the middle of those two kicks, to within 2.7%", "the_Mo_leaves_just_above_it_as": "Mo", "ratio_to_the_frozen_removal_energy": 0.99}, "the_kicked_atoms": {"about": "In r²SCAN, before the kick. Bonds are judged by distance, up to 1.25 times the covalent radii's sum, but none is counted between a compound's cations, and only one for an H on a non-metal. Bader's charges scatter by about 0.1 e between like atoms.", "kicked_mass_Da": 96.0, "depth_of_the_Mo_under_the_highest_atom_Å": 1.7, "bonds_to_the_rest_Å": {"Mo–Mo": [2.56, 2.67, 2.68, 2.8, 2.81, 2.92, 3.08, 3.26, 3.49], "Mo–F": [2.15]}, "in_the_way": "Going straight, a kicked Mo would pass 1.63 Å from F 57. They're 2.15 Å apart at rest, and their covalent radii sum to 2.11. So it probably has to squeeze past, and the threshold may not be a measure of its bonds alone.", "Bader_charges_e": {"the_kicked_Mo": 0.24, "mean_of_the_atoms_that_hold_it": {"F": -0.72, "Mo": 0.06}}}, "frozen_removal_energy": {"about": "The energy to take the kicked atoms far away with every atom frozen, theirs and the slab's, as single points on the r²SCAN structure. The slab and the free atoms are each neutral, and each the lowest that a few starting spins led to. The other methods start from r²SCAN's electronic states, and only rVV10 has long-range dispersion. Nothing relaxes, so it's more than a desorption energy.", "eV": {"r²SCAN": 7.15, "r²SCAN+rVV10": 7.55, "PBEsol": 8.71, "RPBE": 6.78}, "the_methods": "agree that it costs energy", "spread_eV": 1.93, "spread_%_of_r²SCAN's": 26.9, "moments_in_r²SCAN_μB": {"free Mo": 6, "the slab that is left": 0.0}}, "trials_in_r²SCAN": [{"kick_eV": 6.911, "outcome": "the Mo turned back", "after_fs": 478, "steps_calculated": 149, "highest_rise_Å": 4.18, "gained_by_changes_of_spin_state_eV": 0.06, "drift_of_the_total_energy_%_of_the_kick": -1.3}, {"kick_eV": 7.291, "outcome": "Mo leaves", "after_fs": 280, "steps_calculated": 90, "highest_rise_Å": 4.46, "kinetic_energy_along_the_normal_eV": 0.26, "binding_that_remains_eV": 0.2, "spare_eV": 0.15, "gained_by_changes_of_spin_state_eV": 0.01, "drift_of_the_total_energy_%_of_the_kick": -1.2}, {"kick_eV": 7.909, "outcome": "Mo leaves", "after_fs": 213, "steps_calculated": 72, "highest_rise_Å": 4.4, "kinetic_energy_along_the_normal_eV": 0.81, "binding_that_remains_eV": 0.19, "spare_eV": 0.7, "gained_by_changes_of_spin_state_eV": 0.18, "drift_of_the_total_energy_%_of_the_kick": -1.0}, {"kick_eV": 10.32, "outcome": "Mo leaves", "after_fs": 149, "steps_calculated": 56, "highest_rise_Å": 4.53, "kinetic_energy_along_the_normal_eV": 2.89, "binding_that_remains_eV": 0.17, "spare_eV": 2.83, "gained_by_changes_of_spin_state_eV": 0.21, "drift_of_the_total_energy_%_of_the_kick": -1.1}], "the_slowest_flight_that_left": {"about": "In r²SCAN, after the kick of 7.291 eV. The rise, the kinetic energy and the pull are along the normal, for the centre of mass of the kicked atoms with any ligands that hung on them, less any that have broken away. Their moment is that within the PAW spheres, which hold only part of it.", "columns": ["fs", "rise_Å", "kinetic_energy_eV", "the_cell's_potential_energy_eV", "pull_back_eV_per_Å", "moment_μB"], "rows": [[15.09, 0.55, 5.61, 1.51, 5.25, 0.0], [32.52, 1.08, 3.76, 2.47, 2.27, 3.27], [51.47, 1.56, 2.85, 3.71, 1.67, 3.9], [71.09, 2.0, 2.15, 4.36, 1.55, 4.19], [100.51, 2.55, 1.4, 5.18, 1.17, 4.38], [133.2, 3.04, 0.9, 5.8, 0.83, 4.46], [172.43, 3.52, 0.59, 6.05, 0.54, 4.51], [224.73, 4.02, 0.38, 6.27, 0.31, 4.54]], "hardest_pull_eV_per_Å": 5.25, "at_a_rise_of_Å": 0.55, "as_Mo_comes_clear": {"angle_from_the_normal_deg": 34, "kinetic_energy_of_its_sideways_motion_eV": 0.12, "kinetic_energy_of_the_slab_eV": 0.44, "largest_move_of_an_atom_of_the_slab_Å": 2.94}}, "least_energy_of_a_particle_that_could_give_the_kick": {"about": "By the kinematics of one elastic head-on collision, from the r²SCAN threshold. They hold only for one direct hit from behind the atom, as by an electron that has crossed a thin foil, and aren't thresholds for a plasma's ions.", "an_ion_eV": {"He": 46.2, "Ne": 12.4, "Ar": 8.55, "Kr": 7.13, "Xe": 7.28}, "an_electron_keV": 250.0}, "tests_of_the_method": {"The frozen removal energy in r²SCAN on a shifted 4×4 mesh": {"eV": 7.21, "difference_eV": 0.06, "difference_%": 0.8}}, "structure": {"about": "In Å, with atoms counted from 0.", "cell": [[8.893, 0.0, 0.0], [0.0, 8.893, 0.0], [0.0, 0.0, 25.0]], "symbols": ["Mo", "Mo", "Mo", "Mo", "Mo", "Mo", "Mo", "Mo", "Mo", "Mo", "Mo", "Mo", "Mo", "Mo", "Mo", "Mo", "Mo", "Mo", "Mo", "Mo", "Mo", "Mo", "Mo", "Mo", "Mo", "Mo", "Mo", "Mo", "Mo", "Mo", "Mo", "Mo", "Mo", "Mo", "Mo", "Mo", "Mo", "Mo", "Mo", "Mo", "Mo", "Mo", "Mo", "Mo", "Mo", "Mo", "Mo", "Mo", "Mo", "Mo", "Mo", "Mo", "Mo", "Mo", "Mo", "Mo", "F", "F"], "positions": [[0.0, 2.223, 2.0], [2.223, 4.446, 2.0], [0.0, 6.67, 2.0], [2.223, 0.0, 2.0], [4.446, 2.223, 2.0], [6.67, 4.446, 2.0], [4.446, 6.67, 2.0], [6.67, 0.0, 2.0], [0.0, 0.0, 3.572], [2.223, 2.223, 3.572], [0.0, 4.446, 3.572], [2.223, 6.67, 3.572], [4.446, 0.0, 3.572], [6.67, 2.223, 3.572], [4.446, 4.446, 3.572], [6.67, 6.67, 3.572], [-0.001, 6.676, 5.12], [2.222, -0.006, 5.122], [0.0, 2.228, 5.121], [2.223, 4.441, 5.116], [4.448, 6.676, 5.116], [6.672, -0.004, 5.12], [4.443, 2.226, 5.116], [6.671, 4.44, 5.115], [0.0, 4.444, 6.706], [2.223, 6.671, 6.706], [0.002, 0.003, 6.706], [2.222, 2.221, 6.71], [4.443, 4.444, 6.704], [6.672, 6.668, 6.706], [4.447, -0.002, 6.706], [6.668, 2.224, 6.707], [-0.014, 2.225, 8.261], [2.207, 4.441, 8.251], [0.011, 6.674, 8.253], [2.235, -0.008, 8.266], [4.449, 2.202, 8.252], [6.67, 4.45, 8.249], [4.45, 6.667, 8.256], [6.669, 0.017, 8.252], [0.019, 0.015, 9.854], [2.203, 2.215, 9.834], [-0.033, 4.469, 9.86], [2.242, 6.615, 9.865], [4.462, 0.01, 9.868], [6.649, 2.224, 9.872], [4.434, 4.424, 9.796], [6.692, 6.693, 9.827], [0.041, 6.937, 11.276], [2.333, -0.32, 11.292], [-0.12, 2.528, 11.295], [2.254, 4.123, 11.353], [4.492, 6.804, 11.321], [6.744, -0.221, 11.269], [4.336, 2.501, 11.327], [6.617, 4.327, 11.324], [3.366, 3.4, 13.021], [5.554, 5.56, 12.734]], "held_atoms": [0, 1, 2, 3, 4, 5, 6, 7, 8, 9, 10, 11, 12, 13, 14, 15], "kicked_atoms": [55], "direction_of_the_kick": [0, 0, 1], "moves_of_over_0.2_Å_by_the_end_of_the_trial_at_7.291_eV": {"Mo 48": [-0.05, -0.3, 0.02], "Mo 49": [-0.21, 0.29, 0.02], "Mo 50": [0.02, -0.22, -0.04], "Mo 51": [0.16, 0.27, -0.02], "Mo 52": [-0.2, 0.2, 0.11], "Mo 55": [0.44, -0.98, 4.46], "F 57": [-2.07, 2.08, 0.24]}}, "run_times": ["r²SCAN relaxation in VASP (58 atoms): 1,281 s on 32 vCPUs (Intel Xeon).", "single point in VASP (r²SCAN), 7 runs (57 to 58 atoms): 241 to 2,137 s each on 32 vCPUs (AMD EPYC, Intel Xeon).", "single points of a free atom or molecule in VASP, in several spin states (r²SCAN) (1 atoms): 260 s on 16 vCPUs (AMD EPYC).", "a leg of a r²SCAN trajectory in VASP, 14 runs (58 atoms): 2,547 to 9,159 s each on 32 vCPUs (AMD EPYC, Intel Xeon).", "single points in VASP (r²SCAN, r²SCAN+rVV10, PBEsol, RPBE), 2 runs (57 to 58 atoms): 342 to 573 s each on 32 vCPUs (AMD EPYC, Intel Xeon).", "single points of a free atom or molecule in VASP, in several spin states (r²SCAN, r²SCAN+rVV10, PBEsol, RPBE) (1 atoms): 277 s on 16 vCPUs (AMD EPYC).", "r²SCAN single point in VASP, with Bader's charges by critic2 (58 atoms): 362 s on 32 vCPUs (AMD EPYC)."]}